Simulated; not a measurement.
{"formula": "Hf3Si2", "space_group": "P4/mbm", "property": "relaxed structure and ground state", "method": {"name": "PBEsol", "program": "dft", "in_general": "The crystal is relaxed with density functional theory in a plane-wave PAW code, using PBEsol, a GGA functional, with spin. DFT starts from a learned potential's guess (PET-MAD or PET-OMat) where that lies near the starting structure, and from the starting structure too where the guess goes far. A few collinear magnetic orders are tried wherever a moment survives, and the relaxation keeps the starting symmetry unless such an order lowers it. All this is at 0 K, for perfectly ordered crystals, without zero-point energy, spin–orbit coupling, a Hubbard U or long-range dispersion forces."}, "structure": {"cell": {"a": 6.976, "c": 3.61}, "sites": [["Hf", "2a", 0, 0, 0], ["Hf", "4h", 0.1738, 0.6738, 0.5], ["Si", "4g", 0.3762, 0.8762, 0]], "relaxed_in": "PBEsol", "starting_structure": "a calculated one from the Materials Project", "before_relaxation": {"space_group": "P4/mbm", "cell": {"a": 6.99, "c": 3.663}, "sites": [["Hf", "2a", 0, 0, 0], ["Hf", "4h", 0.1732, 0.6732, 0.5], ["Si", "4g", 0.3764, 0.8764, 0]]}}, "values": {"volume_Å3_per_atom": 17.56, "density_g_per_cm3": 11.19, "formation_energy_eV_per_atom": -0.866, "band_gap_eV": 0.0, "magnetic_order": "none"}, "notes_on_the_results": {"notes": ["Relaxed Hf₃Si₂: space group P4/mbm, 10 atoms in the primitive cell, 17.56 Å³ per atom, 11.19 g/cm³", "Neighbours: Hf1 has 4 Si at 2.76 Å and 10 Hf (8 at 3.15 and 2 at 3.61 Å). Hf2 has 6 Si (2 at 2.69 and 4 at 2.77 Å) and 11 Hf at 3.15 to 3.65 Å. Si has 1 Si at 2.44 Å and 8 Hf (2 at 2.69, 2 at 2.76 and 4 at 2.77 Å).", "Formation energy: −0.866 eV per atom, from hcp Hf (space group P6_3/mmc) and Si (space group Fd-3m).", "Magnetism: no moments. No lower state came from starting with parallel or opposed spins.", "Band gap (PBEsol): none, so it is a metal. The density of states at the Fermi level, averaged over about 0.1 eV, is 0.70 per eV per atom."]}, "run_times": {"this_calculation": ["PBEsol single point, 12 runs: from 8 s (10 atoms, 192 k-points, light settings) to 35 s (10 atoms, 180 k-points, spin-polarised, light settings) on 4 vCPUs (AMD EPYC), summing to 3.6 min.", "PBEsol single point (20 atoms, 96 k-points, spin-polarised, light settings): 15 s on 16 vCPUs (AMD EPYC).", "PBEsol relaxation (10 atoms, 216 k-points, 6 steps): 16 s on 4 vCPUs (AMD EPYC).", "PBEsol single point with band energies (10 atoms, 252 k-points, bands at 138 k-points): 33 s on 4 vCPUs (AMD EPYC).", "Together these used 22 vCPU-minutes."]}}